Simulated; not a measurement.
{"series": "dissociative adsorption, as the crystal changes (reaction: AsH₃(g) → AsH₂* + H*; face: (001)-2×1; cover of the other sites: none; site: the two atoms of one dimer)", "what_changes": "the crystal", "about": "These values are gathered from the members' own records, and the series may have further members that aren't given here. A pair of members is compared in the methods that have both. The methods disagree on it if two put it in opposite orders, each by more than any stated margin, and it's otherwise too close to tell if one is within that margin. Signs are counted likewise. A percentage is null where the mean size is within the margin. Agreement between methods doesn't show that they're right.", "quantities": [{"quantity": "the barrier from the lowest earlier minimum on the surface to the saddle, in eV", "methods_and_checks": ["Plane-wave PAW DFT on slabs in the DFT code, with no zero-point terms. A learned potential proposed the structures, r²SCAN+rVV10 converged them, and any other method is a single point on those. This sort of step missed our check against measurements. Against 3 measured activation energies of hydrides' and HCl's sticking on Si(001) and Ge(001), with zero-point terms added and the lowest of our mechanisms for each, r²SCAN+rVV10 was off by 0.33 eV on average (98% of their mean size), and too low in each. On the same structures the error was 0.26 eV (77%) in HSE06-D3(BJ), 0.21 eV (62%) in rev-vdW-DF2, 0.19 eV (57%) in RPBE. An apparent activation energy of sticking is only a rough measure of the saddle's energy from the gas. RPBE has no dispersion term, so can put a state that dispersion binds, as it does a large adsorbed molecule, far too high. The methods' agreement is therefore also counted without it."], "members": [{"member": "Ge, at the two atoms of one dimer (bare Ge and bare Ge)", "r²SCAN+rVV10": 0.7, "HSE06-D3(BJ)": 0.8, "rev-vdW-DF2": 0.72, "RPBE": 0.72}, {"member": "Si, at the two atoms of one dimer (bare Si and bare Si)", "r²SCAN+rVV10": 0.58, "HSE06-D3(BJ)": 0.65, "rev-vdW-DF2": 0.56, "RPBE": 0.53}, {"member": "Si₀.₂₅Ge₀.₇₅, at the two atoms of one dimer (bare Si and bare Si)", "r²SCAN+rVV10": 0.63, "HSE06-D3(BJ)": 0.7, "rev-vdW-DF2": 0.62, "RPBE": 0.56}, {"member": "Si₀.₅Ge₀.₅, at the two atoms of one dimer (bare Si and bare Si)", "r²SCAN+rVV10": 0.71, "HSE06-D3(BJ)": 0.78, "rev-vdW-DF2": 0.7, "RPBE": 0.66}, {"member": "Si₀.₇₅Ge₀.₂₅, at the two atoms of one dimer (bare Si and bare Si)", "r²SCAN+rVV10": 0.61, "HSE06-D3(BJ)": 0.68, "rev-vdW-DF2": 0.59, "RPBE": 0.57}], "agreement": {"margin": 0.03, "all methods but RPBE": {"on_each_member's_sign": {"agree": 5, "disagree": 0}, "on_each_pair's_order": {"agree": 7, "disagree": 0, "too_close_to_tell": 3}}, "all methods": {"on_each_member's_sign": {"agree": 5, "disagree": 0}, "on_each_pair's_order": {"agree": 6, "disagree": 0, "too_close_to_tell": 4}}, "HSE06-D3(BJ) against r²SCAN+rVV10": {"on_each_member's_sign": {"agree": 5, "disagree": 0}, "on_each_pair's_order": {"agree": 7, "disagree": 0, "too_close_to_tell": 3}, "mean_difference": 0.076, "mean_absolute_difference_as_percent_of_the_mean_size": 11.8, "mean_absolute_difference_in_changes_between_members_as_percent_of_their_mean_size": 17.1}, "rev-vdW-DF2 against r²SCAN+rVV10": {"on_each_member's_sign": {"agree": 5, "disagree": 0}, "on_each_pair's_order": {"agree": 7, "disagree": 0, "too_close_to_tell": 3}, "mean_difference": -0.008, "mean_absolute_difference_as_percent_of_the_mean_size": 2.5, "mean_absolute_difference_in_changes_between_members_as_percent_of_their_mean_size": 25.7}, "RPBE against r²SCAN+rVV10": {"on_each_member's_sign": {"agree": 5, "disagree": 0}, "on_each_pair's_order": {"agree": 6, "disagree": 0, "too_close_to_tell": 4}, "mean_difference": -0.038, "mean_absolute_difference_as_percent_of_the_mean_size": 7.1, "mean_absolute_difference_in_changes_between_members_as_percent_of_their_mean_size": 54.3}}}, {"quantity": "the largest rise on the whole way from the reactants to the products, any desorption included, in eV", "methods_and_checks": ["Plane-wave PAW DFT on slabs in the DFT code, with no zero-point terms. A learned potential proposed the structures, r²SCAN+rVV10 converged them, and any other method is a single point on those. This sort of step missed our check against measurements. Against 3 measured activation energies of hydrides' and HCl's sticking on Si(001) and Ge(001), with zero-point terms added and the lowest of our mechanisms for each, r²SCAN+rVV10 was off by 0.33 eV on average (98% of their mean size), and too low in each. On the same structures the error was 0.26 eV (77%) in HSE06-D3(BJ), 0.21 eV (62%) in rev-vdW-DF2, 0.19 eV (57%) in RPBE. An apparent activation energy of sticking is only a rough measure of the saddle's energy from the gas. RPBE has no dispersion term, so can put a state that dispersion binds, as it does a large adsorbed molecule, far too high. The methods' agreement is therefore also counted without it."], "members": [{"member": "Ge, at the two atoms of one dimer (bare Ge and bare Ge)", "r²SCAN+rVV10": 0.7, "HSE06-D3(BJ)": 0.8, "rev-vdW-DF2": 0.72, "RPBE": 0.72}, {"member": "Si, at the two atoms of one dimer (bare Si and bare Si)", "r²SCAN+rVV10": 0.58, "HSE06-D3(BJ)": 0.65, "rev-vdW-DF2": 0.56, "RPBE": 0.53}, {"member": "Si₀.₂₅Ge₀.₇₅, at the two atoms of one dimer (bare Si and bare Si)", "r²SCAN+rVV10": 0.63, "HSE06-D3(BJ)": 0.7, "rev-vdW-DF2": 0.62, "RPBE": 0.56}, {"member": "Si₀.₅Ge₀.₅, at the two atoms of one dimer (bare Si and bare Si)", "r²SCAN+rVV10": 0.71, "HSE06-D3(BJ)": 0.78, "rev-vdW-DF2": 0.7, "RPBE": 0.66}, {"member": "Si₀.₇₅Ge₀.₂₅, at the two atoms of one dimer (bare Si and bare Si)", "r²SCAN+rVV10": 0.61, "HSE06-D3(BJ)": 0.68, "rev-vdW-DF2": 0.59, "RPBE": 0.57}], "agreement": {"margin": 0.03, "all methods but RPBE": {"on_each_member's_sign": {"agree": 5, "disagree": 0}, "on_each_pair's_order": {"agree": 7, "disagree": 0, "too_close_to_tell": 3}}, "all methods": {"on_each_member's_sign": {"agree": 5, "disagree": 0}, "on_each_pair's_order": {"agree": 6, "disagree": 0, "too_close_to_tell": 4}}, "HSE06-D3(BJ) against r²SCAN+rVV10": {"on_each_member's_sign": {"agree": 5, "disagree": 0}, "on_each_pair's_order": {"agree": 7, "disagree": 0, "too_close_to_tell": 3}, "mean_difference": 0.076, "mean_absolute_difference_as_percent_of_the_mean_size": 11.8, "mean_absolute_difference_in_changes_between_members_as_percent_of_their_mean_size": 17.1}, "rev-vdW-DF2 against r²SCAN+rVV10": {"on_each_member's_sign": {"agree": 5, "disagree": 0}, "on_each_pair's_order": {"agree": 7, "disagree": 0, "too_close_to_tell": 3}, "mean_difference": -0.008, "mean_absolute_difference_as_percent_of_the_mean_size": 2.5, "mean_absolute_difference_in_changes_between_members_as_percent_of_their_mean_size": 25.7}, "RPBE against r²SCAN+rVV10": {"on_each_member's_sign": {"agree": 5, "disagree": 0}, "on_each_pair's_order": {"agree": 6, "disagree": 0, "too_close_to_tell": 4}, "mean_difference": -0.038, "mean_absolute_difference_as_percent_of_the_mean_size": 7.1, "mean_absolute_difference_in_changes_between_members_as_percent_of_their_mean_size": 54.3}}}, {"quantity": "the saddle's energy from the gas, in eV", "methods_and_checks": ["Plane-wave PAW DFT on slabs in the DFT code, with no zero-point terms. A learned potential proposed the structures, r²SCAN+rVV10 converged them, and any other method is a single point on those. This sort of step missed our check against measurements. Against 3 measured activation energies of hydrides' and HCl's sticking on Si(001) and Ge(001), with zero-point terms added and the lowest of our mechanisms for each, r²SCAN+rVV10 was off by 0.33 eV on average (98% of their mean size), and too low in each. On the same structures the error was 0.26 eV (77%) in HSE06-D3(BJ), 0.21 eV (62%) in rev-vdW-DF2, 0.19 eV (57%) in RPBE. An apparent activation energy of sticking is only a rough measure of the saddle's energy from the gas. RPBE has no dispersion term, so can put a state that dispersion binds, as it does a large adsorbed molecule, far too high. The methods' agreement is therefore also counted without it."], "members": [{"member": "Ge, at the two atoms of one dimer (bare Ge and bare Ge)", "r²SCAN+rVV10": -0.12, "HSE06-D3(BJ)": -0.17, "rev-vdW-DF2": 0.1, "RPBE": 0.51}, {"member": "Si, at the two atoms of one dimer (bare Si and bare Si)", "r²SCAN+rVV10": -0.43, "HSE06-D3(BJ)": -0.55, "rev-vdW-DF2": -0.3, "RPBE": 0.1}, {"member": "Si₀.₂₅Ge₀.₇₅, at the two atoms of one dimer (bare Si and bare Si)", "r²SCAN+rVV10": -0.37, "HSE06-D3(BJ)": -0.48, "rev-vdW-DF2": -0.2, "RPBE": 0.18}, {"member": "Si₀.₅Ge₀.₅, at the two atoms of one dimer (bare Si and bare Si)", "r²SCAN+rVV10": -0.37, "HSE06-D3(BJ)": -0.47, "rev-vdW-DF2": -0.19, "RPBE": 0.2}, {"member": "Si₀.₇₅Ge₀.₂₅, at the two atoms of one dimer (bare Si and bare Si)", "r²SCAN+rVV10": -0.38, "HSE06-D3(BJ)": -0.49, "rev-vdW-DF2": -0.24, "RPBE": 0.15}], "agreement": {"margin": 0.03, "all methods but RPBE": {"on_each_member's_sign": {"agree": 4, "disagree": 1}, "on_each_pair's_order": {"agree": 7, "disagree": 0, "too_close_to_tell": 3}}, "all methods": {"on_each_member's_sign": {"agree": 0, "disagree": 5}, "on_each_pair's_order": {"agree": 7, "disagree": 0, "too_close_to_tell": 3}}, "HSE06-D3(BJ) against r²SCAN+rVV10": {"on_each_member's_sign": {"agree": 5, "disagree": 0}, "on_each_pair's_order": {"agree": 7, "disagree": 0, "too_close_to_tell": 3}, "mean_difference": -0.098, "mean_absolute_difference_as_percent_of_the_mean_size": 29.3, "mean_absolute_difference_in_changes_between_members_as_percent_of_their_mean_size": 23.8}, "rev-vdW-DF2 against r²SCAN+rVV10": {"on_each_member's_sign": {"agree": 4, "disagree": 1}, "on_each_pair's_order": {"agree": 7, "disagree": 0, "too_close_to_tell": 3}, "mean_difference": 0.168, "mean_absolute_difference_as_percent_of_the_mean_size": 50.3, "mean_absolute_difference_in_changes_between_members_as_percent_of_their_mean_size": 34.9}, "RPBE against r²SCAN+rVV10": {"on_each_member's_sign": {"agree": 0, "disagree": 5}, "on_each_pair's_order": {"agree": 7, "disagree": 0, "too_close_to_tell": 3}, "mean_difference": 0.562, "mean_absolute_difference_as_percent_of_the_mean_size": 168.3, "mean_absolute_difference_in_changes_between_members_as_percent_of_their_mean_size": 38.1}}}, {"quantity": "the adsorption energy, in eV", "methods_and_checks": ["Plane-wave PAW DFT on slabs in the DFT code, with no zero-point terms. A learned potential proposed the structures, r²SCAN+rVV10 converged them, and any other method is a single point on those. This sort of step missed our check against measurements. Against 3 measured activation energies of hydrides' and HCl's sticking on Si(001) and Ge(001), with zero-point terms added and the lowest of our mechanisms for each, r²SCAN+rVV10 was off by 0.33 eV on average (98% of their mean size), and too low in each. On the same structures the error was 0.26 eV (77%) in HSE06-D3(BJ), 0.21 eV (62%) in rev-vdW-DF2, 0.19 eV (57%) in RPBE. An apparent activation energy of sticking is only a rough measure of the saddle's energy from the gas. RPBE has no dispersion term, so can put a state that dispersion binds, as it does a large adsorbed molecule, far too high. The methods' agreement is therefore also counted without it."], "members": [{"member": "Ge, at the two atoms of one dimer (bare Ge and bare Ge)", "r²SCAN+rVV10": -0.82, "HSE06-D3(BJ)": -0.97, "rev-vdW-DF2": -0.62, "RPBE": -0.2}, {"member": "Si, at the two atoms of one dimer (bare Si and bare Si)", "r²SCAN+rVV10": -1.01, "HSE06-D3(BJ)": -1.2, "rev-vdW-DF2": -0.85, "RPBE": -0.43}, {"member": "Si₀.₂₅Ge₀.₇₅, at the two atoms of one dimer (bare Si and bare Si)", "r²SCAN+rVV10": -1.0, "HSE06-D3(BJ)": -1.17, "rev-vdW-DF2": -0.81, "RPBE": -0.38}, {"member": "Si₀.₅Ge₀.₅, at the two atoms of one dimer (bare Si and bare Si)", "r²SCAN+rVV10": -1.08, "HSE06-D3(BJ)": -1.25, "rev-vdW-DF2": -0.89, "RPBE": -0.45}, {"member": "Si₀.₇₅Ge₀.₂₅, at the two atoms of one dimer (bare Si and bare Si)", "r²SCAN+rVV10": -0.99, "HSE06-D3(BJ)": -1.17, "rev-vdW-DF2": -0.83, "RPBE": -0.42}], "agreement": {"margin": 0.03, "all methods but RPBE": {"on_each_member's_sign": {"agree": 5, "disagree": 0}, "on_each_pair's_order": {"agree": 7, "disagree": 0, "too_close_to_tell": 3}}, "all methods": {"on_each_member's_sign": {"agree": 5, "disagree": 0}, "on_each_pair's_order": {"agree": 5, "disagree": 0, "too_close_to_tell": 5}}, "HSE06-D3(BJ) against r²SCAN+rVV10": {"on_each_member's_sign": {"agree": 5, "disagree": 0}, "on_each_pair's_order": {"agree": 7, "disagree": 0, "too_close_to_tell": 3}, "mean_difference": -0.172, "mean_absolute_difference_as_percent_of_the_mean_size": 17.6, "mean_absolute_difference_in_changes_between_members_as_percent_of_their_mean_size": 16.7}, "rev-vdW-DF2 against r²SCAN+rVV10": {"on_each_member's_sign": {"agree": 5, "disagree": 0}, "on_each_pair's_order": {"agree": 7, "disagree": 0, "too_close_to_tell": 3}, "mean_difference": 0.18, "mean_absolute_difference_as_percent_of_the_mean_size": 18.4, "mean_absolute_difference_in_changes_between_members_as_percent_of_their_mean_size": 20.4}, "RPBE against r²SCAN+rVV10": {"on_each_member's_sign": {"agree": 5, "disagree": 0}, "on_each_pair's_order": {"agree": 5, "disagree": 0, "too_close_to_tell": 5}, "mean_difference": 0.604, "mean_absolute_difference_as_percent_of_the_mean_size": 61.6, "mean_absolute_difference_in_changes_between_members_as_percent_of_their_mean_size": 29.6}}}, {"quantity": "the reaction energy, in eV", "methods_and_checks": ["Plane-wave PAW DFT on slabs in the DFT code, with no zero-point terms. A learned potential proposed the structures, r²SCAN+rVV10 converged them, and any other method is a single point on those. This sort of step missed our check against measurements. Against 3 measured activation energies of hydrides' and HCl's sticking on Si(001) and Ge(001), with zero-point terms added and the lowest of our mechanisms for each, r²SCAN+rVV10 was off by 0.33 eV on average (98% of their mean size), and too low in each. On the same structures the error was 0.26 eV (77%) in HSE06-D3(BJ), 0.21 eV (62%) in rev-vdW-DF2, 0.19 eV (57%) in RPBE. An apparent activation energy of sticking is only a rough measure of the saddle's energy from the gas. RPBE has no dispersion term, so can put a state that dispersion binds, as it does a large adsorbed molecule, far too high. The methods' agreement is therefore also counted without it."], "members": [{"member": "Ge, at the two atoms of one dimer (bare Ge and bare Ge)", "r²SCAN+rVV10": -1.76, "HSE06-D3(BJ)": -1.83, "rev-vdW-DF2": -1.39, "RPBE": -1.01}, {"member": "Si, at the two atoms of one dimer (bare Si and bare Si)", "r²SCAN+rVV10": -2.53, "HSE06-D3(BJ)": -2.6, "rev-vdW-DF2": -2.29, "RPBE": -1.87}, {"member": "Si₀.₂₅Ge₀.₇₅, at the two atoms of one dimer (bare Si and bare Si)", "r²SCAN+rVV10": -2.46, "HSE06-D3(BJ)": -2.52, "rev-vdW-DF2": -2.16, "RPBE": -1.78}, {"member": "Si₀.₅Ge₀.₅, at the two atoms of one dimer (bare Si and bare Si)", "r²SCAN+rVV10": -2.46, "HSE06-D3(BJ)": -2.52, "rev-vdW-DF2": -2.17, "RPBE": -1.77}, {"member": "Si₀.₇₅Ge₀.₂₅, at the two atoms of one dimer (bare Si and bare Si)", "r²SCAN+rVV10": -2.47, "HSE06-D3(BJ)": -2.53, "rev-vdW-DF2": -2.21, "RPBE": -1.82}], "agreement": {"margin": 0.03, "all methods but RPBE": {"on_each_member's_sign": {"agree": 5, "disagree": 0}, "on_each_pair's_order": {"agree": 7, "disagree": 0, "too_close_to_tell": 3}}, "all methods": {"on_each_member's_sign": {"agree": 5, "disagree": 0}, "on_each_pair's_order": {"agree": 7, "disagree": 0, "too_close_to_tell": 3}}, "HSE06-D3(BJ) against r²SCAN+rVV10": {"on_each_member's_sign": {"agree": 5, "disagree": 0}, "on_each_pair's_order": {"agree": 7, "disagree": 0, "too_close_to_tell": 3}, "mean_difference": -0.064, "mean_absolute_difference_as_percent_of_the_mean_size": 2.7, "mean_absolute_difference_in_changes_between_members_as_percent_of_their_mean_size": 1.9}, "rev-vdW-DF2 against r²SCAN+rVV10": {"on_each_member's_sign": {"agree": 5, "disagree": 0}, "on_each_pair's_order": {"agree": 7, "disagree": 0, "too_close_to_tell": 3}, "mean_difference": 0.292, "mean_absolute_difference_as_percent_of_the_mean_size": 12.5, "mean_absolute_difference_in_changes_between_members_as_percent_of_their_mean_size": 19.4}, "RPBE against r²SCAN+rVV10": {"on_each_member's_sign": {"agree": 5, "disagree": 0}, "on_each_pair's_order": {"agree": 7, "disagree": 0, "too_close_to_tell": 3}, "mean_difference": 0.686, "mean_absolute_difference_as_percent_of_the_mean_size": 29.4, "mean_absolute_difference_in_changes_between_members_as_percent_of_their_mean_size": 14.8}}}]}